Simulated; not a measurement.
{"formula": "SrCu2(BO3)2", "space_group": "I4/mcm", "property": "surface energy and band edges", "of": {"face": "(1 0 1)", "termination": "O, with Cu at 0.09 Å beneath it as cut"}, "method": {"name": "r²SCAN on a slab, with HSE06 for the band edges that are marked so", "program": "dft", "known_error": "Magnets with a gap are untested, and on ten faces of other crystals ionisation energies were on average 0.8 eV too low in r²SCAN and 0.4 eV off in HSE06, and up to 1.7 and 1.1 too low."}, "notes": ["The slab was started in the crystal's magnetic order, and no other was tried at the face.", "The band edges are the crystal's own, and leave out the face's states in the gap.", "The moments are sizes, for each element's outermost atoms, however deep those lie. Each is within a sphere whose radius is about 0.4 of its atom's shortest bond, so a change in that bond at the face changes the value by that alone.", "The cut breaks 7.9 Sr–O (2.63 Å) and 4.0 Cu–O (1.92 Å) bonds per nm², for the two new faces together.", "The slab's atoms weren't shaken in DFT, so any distortion that orders the orbitals at the face may have been missed. In our tests with a U on six faces whose ions have a choice of orbitals, shaking lowered two surface energies, by 12 and 23%.", "The slab is bare and stoichiometric. A learned potential (PET-OMat) chose its cut and starting positions, from which r²SCAN relaxed it, with its middle held. A reconstruction may have been missed.", "The remaining notes are on the crystal's structure and ground state.", "A non-collinear magnetic order, of which none was calculated, may be lower.", "r²SCAN can choose the wrong magnetic order, or give one to a crystal that really has none."], "caution": "Some of these results are doubtful; see the notes after them.", "values": {"surface_energy_J_per_m2": 0.54, "ionisation_energy_eV": 5.13, "electron_affinity_eV": 3.65, "ionisation_energy_hse06_eV": 6.3, "electron_affinity_hse06_eV": 2.44, "gap_at_face_eV": 0.93, "filled_surface_states_above_valence_top_eV": 0.1, "empty_surface_states_below_conduction_bottom_eV": 0.45, "tensile_surface_stress_averaged_over_directions_N_per_m": 0.0, "outer_atoms_move_out_from_slab_middle_A": {"O": -0.57}, "moment_within_spheres_of_topmost_atoms_μB": {"Cu": 0.56}, "their_moment_within_spheres_in_the_crystal_μB": {"Cu": 0.65}}, "structure": {"cell": {"a": 9.018, "c": 6.652}, "sites": [["Sr", "4a", 0, 0, 0.25], ["Cu", "8h", 0.1146, 0.6146, 0], ["B", "8h", 0.2959, 0.7959, 0], ["O", "8h", 0.4026, 0.9026, 0], ["O", "16k", 0.1461, 0.8276, 0]], "relaxed_in": "r²SCAN", "starting_structure": "a measured one from the Crystallography Open Database", "slab": {"atoms": 66, "thickness_A": 16.1, "surface_cell": {"a": 7.19, "b": 7.19, "gamma": 77.7}}}, "ground_state": {"method": "r²SCAN", "program": "dft", "energy_above_hull_meV_per_atom": 35, "magnetic_order": "antiferromagnetic"}, "notes_on_the_results": {"notes": ["Those differ slightly, which adds to the error of any difference between the runs, and can by itself fail a check.", "The remaining notes are on the crystal's structure and ground state.", "Without a U, the gap in r²SCAN of a compound with moments on an open d shell can be several times too narrow."]}, "run_times": {"this_property": ["The learned potential PET-OMat, first guess at the structure, which DFT may not use (22 atoms): 12 s on 4 vCPUs (AMD EPYC).", "The learned potential PET-OMat, screening and relaxations of candidate slabs, 4 runs: from 2.4 min (at most 96 atoms, 1 face) to 8.0 min (at most 200 atoms, 5 faces) on 16 vCPUs (AMD EPYC), summing to 21 min.", "r²SCAN relaxation in a fixed cell, 6 runs (spin-polarised, cell with vacuum): from 75 s (88 atoms, 4 k-points, 6 steps) to 8.8 min (132 atoms, 8 k-points, 8 steps) on 16 vCPUs (Intel Xeon), summing to 26 min.", "r²SCAN single point, 13 runs (spin-polarised): from 24 s (22 atoms, 72 k-points) to 11 min (132 atoms, 12 k-points, cell with vacuum) on 16 vCPUs, summing to 37 min.", "r²SCAN single point with band energies, 3 runs (spin-polarised, cell with vacuum): from 3.1 min (66 atoms, 16 k-points, bands at 20 k-points) to 19 min (132 atoms, 12 k-points, bands at 17 k-points) on 16 vCPUs (Intel Xeon), summing to 31 min.", "r²SCAN single point with band energies (22 atoms, 45 k-points, bands at 1 k-point, spin-polarised): 30 s on 4 vCPUs (Intel Xeon).", "HSE06 single point with band energies (22 atoms, 45 k-points, bands at 2 k-points, spin-polarised): 1.8 min on 16 vCPUs (AMD EPYC).", "HSE06 single point, 3 runs (spin-polarised, cell with vacuum): from 6.3 min (44 atoms, 9 k-points) to 31 min (88 atoms, 6 k-points) on 16 vCPUs (Intel Xeon), summing to 47 min.", "r²SCAN relaxation in a fixed cell, with its SCF unconverged (88 atoms, 6 k-points, spin-polarised, cell with vacuum): 46 min on 16 vCPUs (Intel Xeon).", "r²SCAN relaxation in a fixed cell (88 atoms, 6 k-points, spin-polarised, cell with vacuum, 9 steps): 2.0 h on 32 vCPUs (Intel Xeon).", "Together these used 121 vCPU-hours.", "These runs were for 4 cuts of its faces together."]}}